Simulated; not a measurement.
{"material": "amorphous Hf₄₄Al₃₀Ta₂₆ oxide", "family": "amorphous high-κ oxides", "design": {"base": "Hf", "second": "Al", "second_percent": 30, "third": "Ta", "third_percent": 26, "fourth": null, "fourth_percent": 0, "nitrogen": 0}, "nominal_atomic_percent": {"Al": 10.07, "Hf": 14.77, "O": 66.44, "Ta": 8.72}, "method": "One cell of this glass, which learned potentials quenched from the melt and DFT then relaxed. One cell's values scatter about the glass's. Springs kept the hot anions from pairing. So fast a quench leaves more disorder than a real glass has, and the composition may really crystallise or unmix. VASP then calculated the cells in r²SCAN+rVV10 at one k-point, without spin. A cell counts as relaxed if no force is over 0.15 eV/Å. A learned potential proposes how the ions follow a strain or a field, and directions in which it slides are pinned. That can leave one cell's modulus a fifth too high. The moduli are Voigt's averages, an upper bound. Neighbours are counted within 1.32 times the cation's usual distance to its three nearest anions, and their means are over the cations. The mean bond length averages each kind of bond's median. The formation energy is from the elements' crystals and molecules, whose runs had their own cutoff and k-meshes, with no correction. The electrons' responses are plain r²SCAN's. The spectrum is of independent electrons on a finer mesh, with the empty bands raised by HSE06's shift. Tauc's line is fitted where α is 30,000 to 200,000 per cm, and no gap is given where it ends well below the cells' lowest transitions. The index is at 633 nm, from ε∞ in a finite field, with that spectrum's dispersion.", "check_against_measurements": {"summary": "Against measurements on dense films and bulk glasses of oxides and oxynitrides, this method's mean error, and its root-mean-square error in a change, were: density 1% low and 5% (45 cases); Young's modulus 18% low and 21% (29 cases); index 1% high and 3% (34 cases); dielectric constant κ 3% low and 37% (76 cases); Tauc gap 13% low and 23% (31 cases, and 1 with no value). Over amorphous materials of all sorts, they were 1% high and 2% for 50 bond lengths, and 1% high and 13% for 53 coordination numbers. No formation energy or thermal conductivity was compared.", "properties": {"density": {"bar": "met", "least_change_taken_as_resolved": "12%"}, "Young's modulus": {"bar": "missed, with an error in a change of 21% (23% among films), against a bar of 11% and 64% for predicting no change", "least_change_taken_as_resolved": "26%"}, "refractive index": {"bar": "missed, with an error in a change of 4.1% among films, against a bar of 3.5% and 19% for predicting no change", "least_change_taken_as_resolved": "7%"}, "dielectric constant κ": {"bar": "missed, with an error in a change of 37% (45% among films), against a bar of 15% and 90% for predicting no change", "least_change_taken_as_resolved": "57%"}, "Tauc gap": {"bar": "missed, with an error in a change of 23%, against a bar of 9% and 39% for predicting no change", "least_change_taken_as_resolved": "26%"}, "mean bond length": {"bar": "missed, with an error in a change of 2.7% among films, against a bar of 2% and 22% for predicting no change", "least_change_taken_as_resolved": "4%"}, "mean coordination number": {"bar": "missed, with an error in a change of 13% (15% among films), against a bar of 10% and 69% for predicting no change", "least_change_taken_as_resolved": "17%"}}}, "atoms_in_the_cell": {"Al": 11, "Hf": 15, "O": 69, "Ta": 9}, "density_g_per_cm3": 7.287, "youngs_modulus_gpa": 127.986, "mean_coordination": 5.714, "mean_bond_length_angstrom": 2.005, "formation_energy_ev_per_atom": -3.364, "static_dielectric_constant": 14.834, "refractive_index": 1.976, "tauc_gap_ev": 4.716, "bulk_modulus_gpa": 108.997, "shear_modulus_gpa": 49.063, "electronic_dielectric_constant": 3.788, "hse06_gap_between_levels_at_gamma_ev": 4.456, "failures": [], "structure_from_the_learned_potential": {"cubic_cell_side_angstrom": 10.96, "positions_angstrom": {"Al": [[7.383, 10.695, 5.334], [4.592, 8.154, 9.607], [3.708, 5.339, 0.371], [6.395, 7.588, 6.569], [8.761, 2.842, 1.843], [7.191, 9.319, 8.275], [2.489, 6.4, 8.804], [3.303, 4.392, 7.093], [1.591, 9.764, 1.51], [6.703, 4.692, 7.88], [5.963, 9.443, 1.493]], "Hf": [[3.458, 1.286, 1.043], [8.784, 6.674, 2.225], [4.568, 2.555, 9.114], [1.077, 4.031, 1.304], [8.859, 9.975, 2.248], [3.813, 4.319, 3.343], [5.872, 6.794, 3.01], [9.554, 4.589, 9.598], [7.451, 4.437, 4.959], [1.235, 2.628, 8.869], [6.84, 0.882, 10.499], [4.588, 2.013, 6.008], [6.751, 4.227, 0.125], [4.13, 10.356, 3.798], [6.365, 1.752, 3.203]], "O": [[5.241, 1.34, 7.665], [6.961, 5.93, 6.625], [8.413, 8.268, 8.948], [6.958, 2.33, 1.222], [5.177, 0.155, 2.09], [2.181, 10.897, 7.618], [0.4, 1.347, 4.437], [8.5, 0.879, 6.148], [9.876, 2.947, 8.507], [7.792, 6.24, 3.937], [3.097, 3.821, 1.36], [2.566, 10.792, 2.649], [7.498, 5.124, 9.402], [2.543, 10.625, 0.191], [9.78, 8.237, 1.465], [5.0, 4.19, 7.743], [3.212, 6.457, 7.098], [4.844, 4.188, 10.537], [1.299, 7.364, 5.168], [1.94, 5.909, 0.634], [7.198, 9.237, 6.419], [0.721, 0.815, 9.539], [4.905, 8.703, 2.882], [7.333, 10.858, 8.935], [7.125, 5.822, 1.416], [7.59, 0.131, 3.587], [2.127, 4.698, 8.416], [9.791, 6.564, 10.481], [5.607, 5.025, 4.0], [3.868, 6.52, 9.913], [9.994, 5.747, 8.022], [4.527, 5.834, 1.851], [3.235, 9.277, 5.312], [7.434, 10.405, 0.889], [3.53, 3.921, 5.384], [4.895, 1.025, 10.549], [2.994, 2.588, 7.516], [3.066, 0.947, 5.11], [3.19, 6.501, 3.895], [10.308, 6.956, 3.887], [7.33, 8.291, 2.324], [5.585, 0.308, 4.975], [10.781, 5.822, 1.832], [6.198, 2.756, 5.028], [0.034, 10.387, 2.226], [0.577, 9.948, 5.588], [2.813, 2.302, 10.152], [1.505, 1.945, 1.519], [0.409, 3.871, 10.372], [9.447, 3.664, 5.286], [0.192, 9.161, 8.433], [8.813, 3.9, 0.43], [7.687, 3.509, 7.017], [1.642, 4.675, 3.316], [10.466, 3.172, 2.386], [0.799, 9.031, 0.009], [4.4, 2.378, 2.963], [9.181, 9.359, 4.233], [0.964, 6.993, 9.443], [5.77, 8.159, 8.192], [1.499, 8.001, 2.187], [5.354, 8.827, 0.01], [9.292, 1.113, 1.885], [5.26, 7.462, 5.233], [6.696, 2.693, 9.606], [3.045, 8.806, 9.025], [0.383, 1.921, 6.908], [9.634, 7.859, 6.652], [7.817, 3.312, 3.256]], "Ta": [[1.46, 0.59, 6.037], [3.364, 7.468, 5.495], [10.056, 7.551, 8.558], [9.302, 2.488, 6.677], [1.18, 6.514, 3.363], [10.467, 8.453, 5.177], [1.605, 10.09, 9.328], [0.449, 7.2, 0.395], [0.148, 1.318, 2.646]]}}, "structure_relaxed_by_dft": {"cubic_cell_side_angstrom": 10.915, "positions_angstrom": {"Al": [[7.554, 10.529, 5.203], [4.565, 8.098, 9.555], [3.672, 5.294, 0.378], [6.367, 7.549, 6.534], [8.746, 2.804, 1.842], [7.142, 9.304, 8.222], [2.499, 6.515, 8.778], [3.293, 4.42, 7.08], [1.603, 9.72, 1.503], [6.695, 4.646, 7.853], [5.927, 9.422, 1.475]], "Hf": [[3.446, 1.333, 1.043], [8.721, 6.613, 2.146], [4.537, 2.542, 9.079], [1.045, 4.0, 1.319], [8.82, 9.925, 2.218], [3.782, 4.306, 3.353], [5.829, 6.775, 2.998], [9.5, 4.561, 9.568], [7.434, 4.425, 4.937], [1.233, 2.665, 8.829], [6.822, 0.873, 10.435], [4.611, 2.009, 6.004], [6.714, 4.197, 0.146], [4.12, 10.363, 3.78], [6.34, 1.755, 3.201]], "O": [[5.204, 1.286, 7.664], [6.933, 5.892, 6.598], [8.321, 8.231, 8.948], [6.966, 2.294, 1.203], [5.155, 0.159, 2.065], [2.256, 10.822, 7.618], [0.471, 1.334, 4.441], [8.534, 0.859, 6.043], [9.868, 2.934, 8.469], [7.771, 6.205, 3.879], [3.064, 3.757, 1.362], [2.522, 10.828, 2.625], [7.456, 5.102, 9.38], [2.561, 10.552, 0.16], [9.743, 8.19, 1.448], [4.997, 4.147, 7.703], [3.242, 6.416, 7.063], [4.809, 4.128, 10.53], [1.28, 7.357, 5.169], [1.923, 5.872, 0.668], [7.175, 9.183, 6.382], [0.688, 0.8, 9.474], [4.862, 8.681, 2.854], [7.374, 10.841, 8.866], [7.017, 5.833, 1.377], [7.544, 0.137, 3.479], [2.135, 4.736, 8.42], [9.69, 6.518, 10.494], [5.582, 5.011, 3.993], [3.89, 6.462, 9.91], [9.91, 5.717, 7.989], [4.465, 5.787, 1.871], [3.204, 9.275, 5.265], [7.419, 10.344, 0.85], [3.522, 3.908, 5.375], [4.875, 1.036, 10.513], [2.975, 2.599, 7.494], [3.093, 0.959, 5.097], [3.168, 6.48, 3.893], [10.246, 7.031, 3.84], [7.298, 8.27, 2.312], [5.594, 0.328, 4.911], [10.732, 5.789, 1.866], [6.19, 2.769, 5.013], [0.038, 10.286, 2.269], [0.552, 9.923, 5.625], [2.779, 2.284, 10.107], [1.459, 1.918, 1.421], [0.397, 3.87, 10.34], [9.443, 3.666, 5.25], [0.166, 9.115, 8.407], [8.789, 3.94, 0.488], [7.681, 3.473, 6.988], [1.631, 4.655, 3.319], [10.434, 3.127, 2.421], [0.792, 8.994, 0.015], [4.376, 2.361, 2.943], [9.023, 9.408, 4.33], [0.89, 6.912, 9.434], [5.719, 8.141, 8.139], [1.528, 7.971, 2.18], [5.3, 8.858, 10.886], [9.302, 1.079, 1.839], [5.25, 7.444, 5.183], [6.684, 2.692, 9.554], [2.94, 8.549, 8.922], [0.424, 1.922, 6.893], [9.564, 7.814, 6.641], [7.789, 3.305, 3.229]], "Ta": [[1.499, 0.589, 6.033], [3.351, 7.463, 5.48], [9.965, 7.517, 8.557], [9.304, 2.465, 6.626], [1.168, 6.502, 3.363], [10.39, 8.447, 5.183], [1.584, 10.064, 9.291], [0.428, 7.164, 0.408], [0.196, 1.273, 2.641]]}}, "run_times": ["melt and quench on the learned potential PET-MAD-S 1.6 (with VASP's single points, to correct its pressure), 6 runs (96 to 104 atoms): 3,065 to 10,351 s each on 4 vCPUs (AMD EPYC, Intel Xeon).", "r²SCAN+rVV10 relaxation in VASP, 6 runs (96 to 104 atoms): 312 to 740 s each on 16 vCPUs (AMD EPYC, Intel Xeon).", "r²SCAN response to a field in VASP, 4 runs (96 to 104 atoms): 1,265 to 1,952 s each on 16 vCPUs (AMD EPYC).", "r²SCAN+rVV10 force constants in VASP, 4 runs (96 to 104 atoms): 544 to 1,479 s each on 16 vCPUs (AMD EPYC).", "r²SCAN+rVV10 elastic constants in VASP, 5 runs (96 to 104 atoms): 825 to 1,589 s each on 16 vCPUs (AMD EPYC, Intel Xeon).", "HSE06 levels in VASP, 4 runs (96 to 104 atoms): 156 to 226 s each on 16 vCPUs (AMD EPYC, Intel Xeon).", "r²SCAN optical spectrum in VASP, 4 runs (96 to 104 atoms): 437 to 869 s each on 16 vCPUs (AMD EPYC).", "r²SCAN+rVV10 elastic constants in VASP, with no result: 1,904 s on 16 vCPUs (AMD EPYC)."]}